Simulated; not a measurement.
{"film": "amorphous In–Ga oxide (In:Ga = 1:1)", "defect": "one Cl in place of an O", "series": "Cl atoms in place of O in amorphous In–Ga oxide (In:Ga = 1:1), from site to site", "method": "Plane-wave PAW DFT in our DFT code, at the one k-point (¼, ¼, ¼) and at the film's own fixed lattice. r²SCAN found the structures, with the middle of a smooth cutoff at 330 eV in the searches and then at 540 eV. HSE06, DD-PBE0 and HISS are single points at those structures, at 510 eV. DD-PBE0 has 1/ε∞ = 0.275 of exact exchange, by the film's calculated ε∞, and HISS is a double range-separated hybrid. An even number of electrons was relaxed without spin, and then tested for a lower magnetic state in r²SCAN, but not in the hybrids. \"HSE06, relaxed\" is no single point, but has each structure converged again in HSE06. At each charge DFT relaxed starting structures about the site. Where a first round of those gave a form of the wanted sort, with an even number of electrons, a learned potential proposed more. The lowest form of that sort was taken, which needn't be the lowest in the cell. Where hops were searched, it then settled, step by step, into any lower minimum that it reaches with its charge kept, either over less than 0.2 eV or, if that minimum is no hop away, by a way no higher than its lowest hop. The film wasn't annealed about it. At +1 it's the ion Cl⁻ at the chosen O's site, or within 2.5 Å of it. At −1, r²SCAN searched for a form that traps two further electrons on metals, of which one lies within 4.2 Å of that site or of the ion. Where there is none, or the level (+1/−1) lies over the conduction edge, it's a shallow donor as far as this search shows, and any such trap is at most metastable. Its starts had the ion at or beside its site, so that form and level are for an ion that has had no time to diffuse away. Parting into a neutral vacancy and a distant ion is often lower, and is estimated apart, where both were calculated. That adds the vacancy's formation energy to that of the added ion that is its cell's lowest in r²SCAN, with no interaction or barrier. Charge 0 wasn't searched, since all three traps of one electron that we tested gave it to the band in a larger cell. A formation energy has the Fermi level at the same method's conduction edge, counts Cl from ½Cl₂ and O from ½O₂ at rest, and has Kumagai and Oba's correction for a charge's images. A level (q/q′) is the Fermi level at which those charges' lowest forms tie. Unless they say otherwise, levels are counted from the same method's conduction edge in the perfect cell, with its atoms at rest, so a positive one is in the band. The valence edge is that cell's highest filled level, and a level under it means that the holes would rather be in the band. Two charges' forms may lie at different places, and what is calculated from both then includes the energy of that move. The edges are from a 2×2×2 mesh through Γ. Electrons that spread over more than a quarter of the atoms are the band's, and give no value. Atoms' charges and spins, lengths and harmonic wavenumbers are r²SCAN's, the last with all but the defect's own atoms held. A free energy adds the ideal gases, those atoms' modes and an O₂'s spin states, less the chosen O's three modes for each O of the film that those atoms include or replace, and no other change in the film's vibrations or edges. To see whether the glass itself had relaxed, each of r²SCAN's forms was undone and relaxed, which can miss a gain. A form one hop away wasn't, and may include one. It's the end of a hop that was recorded, and others may end lower. In, Ga and Zn count as bonded to O, F or N within 2.65, 2.35 and 2.5 Å, and to Cl within 0.35 more. Two anions are bonded within 2.1 Å, or 2.3 with Cl. A metal's count of O leaves out an added O₂. Its bond to O is broken or made if it passes that length by 0.15 Å on both sides. Coordinates are in Å from the middle of the defect's anions, or from the O that has most of a lone hole, as are a form's distances to the chosen site and to other forms. The film's change leaves out any atom that is added or taken out, with its bonds.", "film's_making": "The film is modelled by 8 cubic, periodic and stoichiometric cells of 180 atoms, with no surface and no hydrogen of their own. A learned potential cooled each from a melt, at 10 K/ps from 1,900 to 700 K, at no pressure. r²SCAN relaxed the cells to zero pressure, though a cube keeps a shear stress of about 1 GPa, and aged them: it put a vacancy (neutral, and +2) or a proton at each O, or a hydride beside each metal atom, relaxed, undid that and relaxed again, and kept any form that was over 0.04 eV lower with no O–O or metal–metal bond. A wider search can still find lower ones. A sputtered or ALD film isn't made so, and its structure may differ.", "known_errors": "At 30 sites of ten such defects in three compositions, r²SCAN's search was repeated with up to twice the starts and other random shakes. Of their 55 forms, 51 kept their energy within 0.05 eV. The other four differed by 0.3 to 0.5 eV (20 to 35% of r²SCAN's mean gap), two each way, so a search can miss a lower form. The two that fell were among the five traps beside F or Cl, so the level (+1/−1) may well be too high, there by 0.15 eV. In cells four times as large, relaxed again in r²SCAN at the lower cutoff and with no new search, 55 formation energies moved by 0.13 eV, and 39 levels by 0.12 (root mean squares; both about 9% of that gap). Those of charged added O, of two holes and of two trapped electrons moved by up to 0.5. At the same structures, 16 r²SCAN levels differed in VASP by 0.04 eV, and 47 formation energies by 0.08 (root mean squares; 3 and 6% of that gap). At 15 sites this defect's formation energy at +1 was higher there, by 0.13 eV (9%) on average, for a reason that we haven't traced. From each method's conduction edge, 27 two-electron levels of added O, and of N, F or Cl in an O's place, lay on average 0.60 eV higher in r²SCAN than in the RPA with G₀W₀'s edge, and 0.42 higher in HSE06 (20 and 14% of G₀W₀'s gap). DD-PBE0's and HISS's differed from the RPA's by 2 and 4% of it (root mean squares).", "lab_check": "No energy or level of this defect in an amorphous film was compared with a measurement, so those and their trends with composition are unchecked. In crystals, the enthalpies of making ZnCl₂, GaCl₃ and InCl₃ from their metals' oxides and Cl₂, with O₂ given off, were compared with measured ones, at 298 K and with r²SCAN's harmonic modes. HSE06's were 0.06 eV off for each Cl (a root mean square; 25% of these small enthalpies), within our bar of 0.2 eV, r²SCAN's 28%, DD-PBE0's 24% and HISS's 9%. HSE06's changes between metals were off by 12% of the measured changes, within our bar of 50%. None has dispersion, which would lower these open crystals, so errors may cancel there. HSE06's gap of amorphous InGaZnO₄ is 21% under measured ones, and DD-PBE0's and HISS's are 8 to 9% over.", "cell": {"atoms": "In36 Ga36 O108", "side_Å": 13.14, "film's_density_g/cm³": 6.02}, "site": "cell 1, site 140 (InGa2), an O that was chosen at random, apart from its cell's others", "that_O_in_the_perfect_film": {"its_metals_(and_how_many_O_each_has)": "Ga at 1.84 Å (4 O), Ga at 1.86 Å (4 O), In at 2.08 Å (6 O)", "Bader_charge_e": -1.32, "electron's_potential_energy_over_the_mean_at_O_eV": -0.05, "atoms_within_3.5_Å_of_it_xyz": "O 0.00 0.00 0.00; Ga 1.40 -1.19 0.06; Ga -1.53 -0.92 -0.50; In 0.60 1.96 -0.38; O -0.03 -0.52 2.61; O -2.42 0.46 -1.35; O 0.52 -2.69 0.69; O 2.62 1.10 -0.45; O 0.61 1.36 -2.46; O 1.59 -1.58 -1.82; O -2.15 -1.71 0.99; Ga -0.83 1.12 2.61; O -0.05 2.50 1.63; O -1.29 -1.65 -2.18; In -1.04 0.26 -3.14; Ga -0.72 -2.29 2.31; O 2.96 -1.34 0.93; O -1.13 3.11 -0.85"}, "cell's_gap_eV": {"r²SCAN": 1.6, "HSE06": 2.63, "DD-PBE0": 3.58, "HISS": 3.61, "HSE06, relaxed": 2.66}, "calculated_static_permittivity_in_the_correction": 12.9, "charges": [{"charge": "+1", "starting_structures": "35, of which 1 went to another place or bonding", "it_is": "a chloride ion", "its_anions": [{"atom": "Cl", "its_metals_(and_how_many_O_each_has)": "Ga at 2.46 Å (4 O), In at 2.50 Å (5 O), In at 2.93 Å (6 O)", "Bader_charge_e": -0.69}], "from_the_chosen_site_Å": 1.1, "film's_change": {"furthest_move": "O by 1.25 Å", "move_over_0.5_Å": "10 O, 1 Ga and 3 In", "bonds_broken": "7 In–O and 3 Ga–O", "bonds_made": "5 In–O and 2 Ga–O"}, "atoms_within_3.5_Å_xyz": "Cl 0.00 0.00 0.00; Ga -1.63 -1.74 -0.61; In 1.80 1.71 -0.27; Ga 0.20 0.65 2.76; O -1.32 -2.30 1.10; O -0.60 -1.91 -2.14; In -0.09 0.00 -2.93; O 1.06 2.04 1.84; O 1.04 -0.97 2.59; Ga 2.50 -1.57 0.21; Ga -2.38 1.50 -0.95; O -2.68 -0.32 -1.25; O 1.65 0.98 -2.33; O -1.66 0.51 2.51; O 3.17 0.19 -0.05; O -2.10 2.46 0.58; O -1.28 1.88 -2.44; O 0.49 3.25 -0.60; O 1.48 -3.01 0.78", "its_own_atoms'_wavenumbers_cm⁻¹": [317, 209, 125], "formation_energy_eV": {"r²SCAN": 1.78, "HSE06": 1.89, "DD-PBE0": 2.24, "HISS": 2.14, "HSE06, relaxed": 1.94}, "of_which_the_images'_correction_in_r²SCAN_eV": 0.04, "to_add_for_a_free_energy_eV": {"against": "1 bar of Cl₂ and 0.2 bar of O₂"}}, {"charge": "−1", "starting_structures": "57, of which 36 shared their charge with a band, or had no bond to hold it", "it_is": "a chloride ion, with two electrons trapped near it", "its_anions": [{"atom": "Cl", "its_metals_(and_how_many_O_each_has)": "In at 2.53 Å (5 O), In at 2.62 Å (5 O), Ga at 2.66 Å (5 O)", "Bader_charge_e": -0.66}], "trapped_electrons": {"of_the_highest_filled_level": "Ga with 3 O has 18% (and gains 0.61 e), Ga with 3 O has 16% (and gains 0.54 e)", "closest_of_those_metals": "Ga–Ga at 2.46 Å, against 3.00 in the perfect film"}, "from_the_chosen_site_Å": 6.35, "film's_change": {"furthest_move": "O by 1.13 Å", "move_over_0.5_Å": "5 O, 2 In and 2 Ga", "bonds_broken": "6 In–O and 1 Ga–O", "bonds_made": "5 In–O and 1 Ga–O"}, "atoms_within_3.5_Å_xyz": "Cl 0.00 0.00 0.00; In 1.79 0.42 1.73; In -1.66 0.80 1.87; Ga -0.45 -1.33 -2.26; O -2.18 -0.78 -1.56; O 2.70 0.98 -0.11; O 1.52 -1.36 -2.06; O 0.02 0.00 2.92; O -1.65 2.44 0.65; O -0.67 -2.86 -1.22; Ga 2.87 -0.23 -1.48; O -2.41 -1.23 1.80; O 0.99 -2.81 1.46; O -0.40 0.31 -3.37; In -0.69 -2.22 2.52; O 0.36 2.89 -1.93", "its_own_atoms'_wavenumbers_cm⁻¹": [284, 240, 122], "trapped_electrons'_Kohn–Sham_level_from_the_conduction_edge_eV": {"r²SCAN": -0.45, "HSE06": -1.05, "DD-PBE0": -1.9, "HISS": -1.64, "HSE06, relaxed": -1.13}, "formation_energy_eV": {"r²SCAN": 4.24, "HSE06": 4.07, "DD-PBE0": 3.67, "HISS": 3.89, "HSE06, relaxed": 4.03}, "of_which_the_images'_correction_in_r²SCAN_eV": 0.09, "to_add_for_a_free_energy_eV": {"against": "1 bar of Cl₂ and 0.2 bar of O₂"}}], "between_the_charges'_forms_in_r²SCAN_Å": {"+1 and −1": 5.3}, "levels_from_the_conduction_edge_eV": {"(+1/−1)": {"r²SCAN": 1.23, "HSE06": 1.09, "DD-PBE0": 0.72, "HISS": 0.87, "HSE06, relaxed": 1.04}}, "stablest_of_these_charges_at_the_conduction_edge,_before_any_hop": {"r²SCAN": "+1", "HSE06": "+1", "DD-PBE0": "+1", "HISS": "+1", "HSE06, relaxed": "+1"}, "those_methods_agree_on_it": true, "formation_energy_of_this_site's_bare_vacancy,_before_any_settling_elsewhere,_by_charge_eV": {"+2": {"r²SCAN": 2.71, "HSE06": 2.83, "DD-PBE0": 3.65, "HISS": 3.81, "HSE06, relaxed": 2.9}, "0": {"r²SCAN": 3.79, "HSE06": 3.61, "DD-PBE0": 3.7, "HISS": 4.13, "HSE06, relaxed": 3.61}}, "energy_of_filling_it_from_½Cl₂,_with_electrons_at_the_conduction_edge_eV": {"from charge 0 to +1": {"r²SCAN": -2.02, "HSE06": -1.72, "DD-PBE0": -1.46, "HISS": -1.99, "HSE06, relaxed": -1.67}, "from charge +2 to +1": {"r²SCAN": -0.93, "HSE06": -0.94, "DD-PBE0": -1.42, "HISS": -1.67, "HSE06, relaxed": -0.96}}, "if_it_parts_into_that_vacancy_and_a_distant_ion": {"added_ions_compared_in_this_cell": 1, "formation_energy_of_the_lowest_at_−1_eV": {"r²SCAN": -0.82, "HSE06": -0.73, "DD-PBE0": -1.19, "HISS": -1.37, "HSE06, relaxed": -0.79}, "its_sum_with_the_neutral_vacancy's_eV": {"r²SCAN": 2.97, "HSE06": 2.88, "DD-PBE0": 2.51, "HISS": 2.77, "HSE06, relaxed": 2.82}, "that_sum_over_the_searched_form_at_−1_eV": {"r²SCAN": -1.26, "HSE06": -1.19, "DD-PBE0": -1.16, "HISS": -1.12, "HSE06, relaxed": -1.21}, "level_(+1/−1)_with_that_sum,_from_the_conduction_edge_eV": {"r²SCAN": 0.6, "HSE06": 0.5, "DD-PBE0": 0.13, "HISS": 0.31, "HSE06, relaxed": 0.44}}, "notes": ["At charge −1, in r²SCAN, the highest filled level lies within 0.55 eV of the conduction edge, so in a larger cell the band may take its electrons.", "At charge −1 the ion lies 6.3 Å from its site, so that form may be better seen as an added ion near a neutral vacancy.", "At charge +1, the film doesn't go back once the defect is undone, but in r²SCAN stays 0.30 eV over where it began.", "In r²SCAN, HSE06, DD-PBE0, HISS and relaxed HSE06 it's a shallow donor here, unless the ion can leave its site behind, and this form at −1 is at most metastable."], "note_on_the_runs": "A run of rough relaxations has up to four, with the time of all and the steps of the longest.", "run_times": ["rough r²SCAN relaxations of a search, in our DFT code, 42 runs (180 atoms): 137 to 2,070 s each on 4 vCPUs (AMD EPYC, Intel Xeon).", "relaxations with a learned potential, and not DFT (180 atoms): 11 s on one shared H100.", "r²SCAN relaxation and single point, in our DFT code, 3 runs (180 atoms): 187 to 957 s each on 8 vCPUs (AMD EPYC, Intel Xeon).", "single points in HSE06, DD-PBE0, HISS, with the search for lower states, in our DFT code, 2 runs (180 atoms): 734 to 1,799 s each on 16 vCPUs (AMD EPYC, Intel Xeon).", "HSE06 relaxation and single point, in our DFT code, 2 runs (180 atoms): 435 to 1,301 s each on 16 vCPUs (AMD EPYC, Intel Xeon).", "r²SCAN force constants by finite differences, in our DFT code, 3 runs (180 atoms): 253 to 1,122 s each on 8 vCPUs (AMD EPYC, Intel Xeon).", "the molecule Cl₂ in each method, with its modes, in our DFT code (2 atoms): 314 s on 8 vCPUs (Intel Xeon).", "the molecule O₂ in each method, in our DFT code (2 atoms): 256 s on 8 vCPUs (AMD EPYC).", "rough r²SCAN relaxations of a search, in our DFT code (180 atoms): 9 s on one H200.", "r²SCAN relaxation and single point, in our DFT code (180 atoms): 14 s on one H200.", "single points in HSE06, DD-PBE0, HISS, with the search for lower states, in our DFT code (180 atoms): 38 s on one H200.", "HSE06 relaxation and single point, in our DFT code (180 atoms): 20 s on one H200.", "single points in r²SCAN, HSE06, DD-PBE0, HISS, with the search for lower states, in our DFT code (180 atoms): 132 s on one H200.", "single points in HSE06, with the search for lower states, in our DFT code (180 atoms): 41 s on one H200."]}